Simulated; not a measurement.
{"series": "Loss of O from MoOₙ as an atom, in the gas", "what_changes": "the number of ligands, n", "about": "These values are gathered from the members' own records, and the series may have further members that aren't given here. A pair of members is compared in the methods that have both. The methods disagree on it if two put it in opposite orders, each by more than any stated margin, and it's otherwise too close to tell if one is within that margin. Signs are counted likewise. A percentage is null where the mean size is within the margin. Agreement between methods doesn't show that they're right.", "quantities": [{"quantity": "the reaction's enthalpy at 298 K, in kJ/mol", "methods_and_checks": ["Single points, in Gaussian bases, on PBE0-D3(BJ) structures, with shared vibrational and spin–orbit terms. CCSD(T) is in a triple-zeta basis, with MP2's correction to quadruple zeta. A member may never have been made. The check that follows covers only the members that are marked as within it. On 30 measured transition metals' bond enthalpies (nearly all to F, Cl or methyl, and none of them to Zr or Hf), ωB97M-V is off by a mean of 18 kJ/mol (4.8%), and passes the marks that were set beforehand."], "members": [{"member": "MoO3", "note": "CCSD(T) is unsure for MoO2, whose T1 diagnostic is 0.040.", "ωB97M-V": 556.0, "PBE0-D3(BJ)": 557.2, "r²SCAN-D4": 593.5, "ωB97M(2)": 586.7, "CCSD(T)": 571.8}, {"member": "MoO2", "note": "CCSD(T) is unsure for MoO2, whose T1 diagnostic is 0.040.", "ωB97M-V": 614.0, "PBE0-D3(BJ)": 604.7, "r²SCAN-D4": 642.4, "ωB97M(2)": 643.9, "CCSD(T)": 625.9}, {"member": "MoO", "ωB97M-V": 499.1, "PBE0-D3(BJ)": 487.0, "r²SCAN-D4": 515.1, "ωB97M(2)": 535.3, "CCSD(T)": 511.0}], "agreement": {"margin": 4.0, "all methods": {"on_each_member's_sign": {"agree": 3, "disagree": 0}, "on_each_pair's_order": {"agree": 3, "disagree": 0}}, "PBE0-D3(BJ) against ωB97M-V": {"on_each_member's_sign": {"agree": 3, "disagree": 0}, "on_each_pair's_order": {"agree": 3, "disagree": 0}, "mean_difference": -6.73, "mean_absolute_difference_as_percent_of_the_mean_size": 1.4, "mean_absolute_difference_in_changes_between_members_as_percent_of_their_mean_size": 11.6}, "r²SCAN-D4 against ωB97M-V": {"on_each_member's_sign": {"agree": 3, "disagree": 0}, "on_each_pair's_order": {"agree": 3, "disagree": 0}, "mean_difference": 27.3, "mean_absolute_difference_as_percent_of_the_mean_size": 4.9, "mean_absolute_difference_in_changes_between_members_as_percent_of_their_mean_size": 18.7}, "ωB97M(2) against ωB97M-V": {"on_each_member's_sign": {"agree": 3, "disagree": 0}, "on_each_pair's_order": {"agree": 3, "disagree": 0}, "mean_difference": 32.3, "mean_absolute_difference_as_percent_of_the_mean_size": 5.8, "mean_absolute_difference_in_changes_between_members_as_percent_of_their_mean_size": 5.5}, "CCSD(T) against ωB97M-V": {"on_each_member's_sign": {"agree": 3, "disagree": 0}, "on_each_pair's_order": {"agree": 3, "disagree": 0}, "mean_difference": 13.2, "mean_absolute_difference_as_percent_of_the_mean_size": 2.4, "mean_absolute_difference_in_changes_between_members_as_percent_of_their_mean_size": 3.4}}}, {"quantity": "the length of the bond that breaks, in Å", "methods_and_checks": ["Relaxed in PBE0-D3(BJ), in the DFT code. On 33 measured gas-phase bond lengths, PBE0-D3(BJ) is off by a mean of 0.009 Å (0.5%), and passes the marks that were set beforehand."], "members": [{"member": "MoO3", "PBE0-D3(BJ)": 1.69}, {"member": "MoO2", "PBE0-D3(BJ)": 1.682}, {"member": "MoO", "PBE0-D3(BJ)": 1.682}]}]}